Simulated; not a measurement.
{"formula": "YSbS3", "space_group": "P2_1/m", "property": "point defect", "of": {"defect": "Sn on Sb's site"}, "method": {"name": "r²SCAN+rVV10 supercell at one k-point, searched from several starting structures in PBEsol, corrected for its size, and set against HSE06's band edges", "program": "VASP 6.6.1, with our DFT code for the band edges and the permittivity, and pydefect 0.10.1 for the correction"}, "notes": ["Charges from +1 to −1 were calculated, in a supercell of 50 atoms whose images lie 11.0 Å apart. There, at one mean-value k-point, away from Γ, VASP relaxed nine defect structures with PBEsol, and then, with r²SCAN+rVV10, the best at each charge that the defect held. A relaxation stops, often at its first step in the second functional, once it is predicted to gain under 4 meV more in the first or 8 meV in the second, and that gain is counted. One that runs out of steps may have up to 50 meV left. The size correction (after Kumagai and Oba) uses a static permittivity of 14 to 41 by axis.", "The remaining notes are on the crystal's structure and ground state.", "Without spin–orbit coupling, a narrow gap in r²SCAN+rVV10 of a compound of Sb, Te, Hg or Tl can be too wide as well as too narrow."], "caution": "Some of these results are doubtful; see the notes after them.", "structure": {"cell": {"a": 7.529, "b": 3.992, "c": 7.664, "beta": 94.54}, "sites": [["Y", "2e", 0.0853, 0.25, 0.241], ["Sb", "2e", 0.4096, 0.25, 0.8234], ["S", "2e", 0.1298, 0.25, 0.6258], ["S", "2e", 0.462, 0.25, 0.3345], ["S", "2e", 0.8115, 0.25, 0.9727]], "relaxed_in": "r²SCAN+rVV10", "starting_structure": "a calculated one from the Alexandria database"}, "values": {"host_band_gap_eV": 1.38, "stable_charges": [1, 0, -1], "transition_levels": [{"charges": "+1/0", "above_valence_band_eV": 0.19, "below_conduction_band_eV": 1.19}, {"charges": "0/-1", "above_valence_band_eV": 0.36, "below_conduction_band_eV": 1.02}], "formation_energy_with_fermi_level_at_valence_band_top_eV": {"+1": 0.39, "0": 0.58, "-1": 0.94}, "formation_energy_with_fermi_level_in_mid_gap_eV": 0.25, "growth_for_these_energies": {"favours_the_defect": "most", "chemical_potentials_from_elements_at_0_K_eV": {"Sn": -0.52, "Sb": -0.01}, "in_equilibrium_with": ["the phases into which the crystal would decompose, in its place", "solid Sb₂S₃ from the Materials Project", "solid Sn₂S₃ from the Materials Project"]}, "unpaired_electrons": {"+1": 0, "0": 1, "-1": 0}, "capture_of_a_carrier": {"charge_before": 0, "captures": "electron", "zero_phonon_line_eV": 1.02, "relaxation_energy_eV": 0.39, "mean_phonon_energy_meV": 30, "huang_rhys_factor": 12.7, "classical_barrier_to_nonradiative_capture_eV": 0.26, "emission_peak_if_radiative_eV": 0.64, "emission_width_at_300_K_eV": 0.35}}, "ground_state": {"method": "r²SCAN+rVV10", "program": "our DFT code", "energy_above_hull_meV_per_atom": 32, "magnetic_order": "none"}, "notes_on_the_results": {"notes": ["Aligned by the mean electrostatic potential, HSE06's valence-band top lies 0.24 eV below r²SCAN+rVV10's, and its conduction-band bottom 0.18 eV above r²SCAN+rVV10's, whose gap is 0.96 eV with the supercell's settings. These values leave out spin–orbit coupling, which narrows the ground state's gap by 0.02 eV. Unless it is said below, a deep level stays put while those edges move, so its depth changes by that edge's shift.", "At a charge of −1, it has 5 S at 2.59 to 3.09 Å, where Sb had 5 S at 2.49 to 3.10 Å. At a charge of 0, with one unpaired electron and 58% of the atoms' spin on one Sn and two S, it has 4 S at 2.49 to 3.01 Å, where Sb had 4 S at 2.49 to 3.10 Å. At a charge of +1, it has 5 S at 2.41 to 2.86 Å, where Sb had 3 S at 2.49 to 2.56 Å.", "These energies put the crystal 32 meV per atom above its competing phases of other formulas, so it is taken as level with them, which narrows the chemical potentials' range or fixes them.", "At a charge of 0 the defect can capture an electron from the conduction-band bottom, which frees 1.02 eV. The atoms then move, by 2.3 amu^½ Å in mass-weighted distance, and give 0.39 eV to phonons, so the emission peaks at 0.64 eV. Of that relaxation, 0.13 eV is the correction for the cell's size, mostly for the ions' polarisation beyond it. The motion and its forces are only those within the cell. By the forces that set off that motion, the phonons' mean energy is 30 meV, and so the Huang–Rhys factor is 13. That makes the band 0.25 eV wide at half its height in the cold, and 0.35 eV at 300 K. The two states' parabolas cross 0.26 eV up, which is the classical barrier to capture without light. Any error in HSE06's gap passes into these energies. Stiff modes rule the phonons' mean energy, so the Huang–Rhys factor is a lower bound. In our tests in GaN, this method's emission peaks were 0.15 to 0.9 eV too low.", "With the Fermi level less than 0.44 eV below the conduction-band bottom its energy is below zero, so it would form until it had pushed the Fermi level back.", "The level (+1/0) lies inside r²SCAN's own valence band, and would leave the gap if it moved with that edge to HSE06's. The charge 0 is stable by only 0.08 eV, which is within this method's error, so it may not be stable at all. Only the nearest neighbours are listed, so longer bonds may be left out.", "The remaining notes are on the crystal's structure and ground state.", "The crystal's relaxation moved far from the starting structure.", "The crystal's strongest bonds, judged by their lengths, formed layers before its relaxation, and now form a three-dimensional network."], "on_the_method": {"known_error": "Twenty donors' levels were 0.15 eV from measured ones on average, but the seven deeper than 0.1 eV were 0.4 off and the worst 1.4; formation energies were 0.5 eV off for Schottky and Frenkel pairs, nearly all in halides, and a like calculation of neutral oxygen vacancies was 0.8 eV off."}}, "run_times": {"this_property": ["Our DFT code, r²SCAN single point, 2 runs (10 atoms): 9 s (40 k-points) and 15 s (168 k-points) on 4 vCPUs (AMD EPYC).", "Our DFT code, r²SCAN single point with band energies (10 atoms, 40 k-points, bands at 93 k-points): 6 s on 16 vCPUs (AMD EPYC).", "Our DFT code, r²SCAN single point with band energies (10 atoms, 40 k-points, bands at 11 k-points): 7 s on 4 vCPUs (AMD EPYC).", "Our DFT code, HSE06 single point with band energies (10 atoms, 72 k-points, bands at 1 k-point): 77 s on 16 vCPUs (Intel Xeon).", "Our DFT code, r²SCAN single point with band energies (10 atoms, 96 k-points, bands at 4 k-points): 10 s on 4 vCPUs (Intel Xeon).", "Our DFT code, r²SCAN DFPT Γ-point phonons, permittivity and Born charges with their ground state (10 atoms, 90 k-points, further k-points of its own for the field's response): 66 s on 16 vCPUs (Intel Xeon).", "pydefect, finite-size charge corrections, 10 runs: 2 s each on 4 vCPUs (Intel Xeon), summing to 20 s.", "Its runs, timed or not, include those on the perfect crystal, and any on an element, but not those behind its hull of competing phases."]}}